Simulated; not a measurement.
{"formula": "BaCuPuTe4", "space_group": "P2_1/m", "property": "magnetic ground state among collinear orders", "method": {"name": "r²SCAN+rVV10", "program": "dft", "known_error": "On compounds of Ce, Yb and the actinides in our tests, it told rightly whether a magnet has a net moment or is an antiferromagnet in 29 of 41, and gave moments to 30 of 43 that have no magnetic order."}, "notes": ["The moments are spins alone, and a site's is that within a sphere whose radius is about 0.4 of its atom's shortest bond.", "A label such as Te1 counts that element's sites, in the structure's order.", "The values with spin–orbit coupling rest on a further run, with no atom moved and the spins started along c. All the others leave it out. A small change in an actinide's spin doesn't show that the coupling matters little.", "A partly filled 5f shell has several states in r²SCAN, and a calculation can end in one that is up to 0.1 eV per atom above the lowest, with another gap and another ranking of the magnetic orders. In our tests, r²SCAN's volumes for metals with moments on plutonium ran from 6% too small to 10% too large.", "The moments on plutonium are the spins alone, without the orbital moment, which opposes the spin and is usually as large or larger. The real moments on plutonium, and their order, may be quite different, and in many such metals they vanish. With five 5f electrons plutonium's real moment is about 1 μB at most, and with six it is zero, so a larger spin here doesn't mean a larger real moment.", "DFT can miss strong correlation in the 5f bands of plutonium, so the real states at the Fermi level may be quite different.", "r²SCAN+rVV10 can give a metal moments that are too large, or that the real one lacks, and can choose the wrong order."], "caution": "Some of these results are doubtful; see the notes after them.", "values": {"magnetic_order": "antiferromagnetic", "kind_of_order_is_decided_in_this_method": false, "net_moment_μB_per_formula_unit": 0.0, "site_moments_μB": {"Cu": [0.08, -0.08], "Pu": [4.86, -4.86], "Te1": [0.05, -0.05], "Te2": [0.09, -0.09], "Te3": [0.06, -0.06]}, "with_spin_orbit": {"sizes_of_spin_moments_μB": {"Pu": 4.66}}, "without_it_on_the_same_k_points": {"sizes_of_spin_moments_μB": {"Pu": 4.88}}, "list_of_orders": [{"order": "the ground state's order (spins opposed in none of the Pu–Pu pairs at 5.01 Å, none at 5.18 Å, none at 6.24 Å and all at 8.54 Å)", "energy_meV_per_magnetic_atom": -35}, {"order": "spins opposed in half of the Pu–Pu pairs at 5.01 Å, half at 5.18 Å, all at 6.24 Å and half at 8.54 Å", "energy_meV_per_magnetic_atom": -30}, {"order": "spins opposed in all of the Pu–Pu pairs at 5.01 Å, all at 5.18 Å, none at 6.24 Å and all at 8.54 Å", "energy_meV_per_magnetic_atom": -25}, {"order": "spins opposed in none of the Pu–Pu pairs at 5.01 Å, all at 5.18 Å, none at 6.24 Å and none at 8.54 Å", "energy_meV_per_magnetic_atom": -24}, {"order": "parallel spins", "energy_meV_per_magnetic_atom": 0}]}, "structure": {"cell": {"a": 7.646, "b": 6.295, "c": 9.473, "beta": 107.64}, "sites": [["Ba", "2e", 0.247, 0.25, 0.0638], ["Cu", "2e", 0.7345, 0.25, 0.6825], ["Pu", "2e", 0.2782, 0.25, 0.5641], ["Te", "2e", 0.5695, 0.25, 0.8756], ["Te", "2e", 0.5843, 0.25, 0.405], ["Te", "4f", 0.0141, 0.505, 0.7203]], "relaxed_in": "r²SCAN+rVV10", "starting_structure": "a calculated one from the Alexandria database"}, "ground_state": {"method": "r²SCAN+rVV10", "program": "dft", "energy_above_hull_meV_per_atom": 29}, "notes_on_the_results": {"notes": ["By their coarse meshes of k-points, the list's energies can be several meV off.", "The magnetic order is undecided, since the lowest states are too close to rank with confidence. One of them has a net moment of 4.5 μB per formula unit, and the values are for another. Spins are parallel out to 7.65 Å, and opposed in all of the Pu–Pu pairs at 8.52 Å and in all at 9.47 Å. The spins form (001) layers 1.2 to 7.9 Å apart, two up and two down. The pairs that Te bridges at over 140° are Pu–Te–Pu at 6.30 Å (145°), all parallel.", "This is the lowest state found from nine collinear starts. The list's distances and energies, per Pu, are from rougher runs with fewer k-points, on the structure relaxed from parallel spins. With the two compared states relaxed and with the full k-points, this state lies 0.7 meV per Pu below parallel spins. The list leaves out further states, from +4.8 up.", "The list's differences are far larger than the final runs', so its states probably have other fillings of the orbitals, and those differences aren't couplings of the spins."]}}